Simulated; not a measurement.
{"material": "I4/mmm XeF₂(211) on P2₁/m V₂O₅(001)", "family": "junctions of semiconductors and insulators", "design": {"substrate": "V2O5", "film": "XeF2", "fit": 1}, "method": "One abrupt interface between two stoichiometric slabs in vacuum, at 0 K, with the film strained to the substrate. Indices are on the axes of each space group's standard setting. Each crystal was relaxed beforehand in r²SCAN+rVV10 in VASP. The learned potential PET-MAD ranked its faces and endings, and with D3 chose the arrangement, and but for magnetic metals and some other magnets set the film's thinning and inner displacements and each slab's far face, which DFT holds as they are. r²SCAN+rVV10 in our DFT code (PAW, 480 eV, dipole correction) relaxed up to 6 Å on each side of the interface, and the same atoms of each slab alone, for up to three pairs of endings. The values are those of the pair with the highest work of separation less the cost of its two cuts, which is the potential's less what the bare slabs gain in DFT. Band edges are those of the unstrained bulk crystals in HSE06, plus any spin–orbit shift from r²SCAN in VASP, lined up by the atoms' potentials in each slab's middle, and followed to the interface along any field there.", "check_against_measurements": {"summary": "The valence offsets were compared with published measurements on 103 pairs, whatever face was measured, and the conduction offsets on 40, many of them derived from measured gaps. They were 0.91 and 0.93 eV off (root mean square). Half of the valence offsets were within 0.38 eV, but 19 missed by over 1 eV, and the worst by 3.9 eV. Sorted afterwards, those with a face that is said to be made neutral by a partly filled plane, or with a warning of a field, did no better than predicting no change, and those with a gap of over 6 eV were about 1.2 eV off. The work and the dipole are unchecked. About a fifth of the library was added after this comparison: most of its magnets, ordered alloys and semimetals, every crystal of over 24 atoms, and those with Pr, Nd or a noble gas.", "properties": {"valence offset": {"bar": "missed, with a mean error in a change of 0.92 eV, against a bar of 0.35 and 1.76 for predicting no change", "least_change_taken_as_resolved": "0.95 eV"}, "conduction offset": {"bar": "missed, with a mean error in a change of 0.70 eV, against a bar of 0.35 and 1.42 for predicting no change", "least_change_taken_as_resolved": "0.95 eV"}}}, "known_limit": "Our DFT code often warns that a k-mesh, which is shifted off Γ, lacks the crystal's symmetry. For 107 bulk crystals with that warning, the HSE06 gaps were within 0.1 eV of VASP's. Its effect on the slabs is untested.", "warnings": ["Nothing tests how far the two crystals would react in time, or whether this interface could be grown. Other faces, endings or oxygen contents can give very different values."], "substrate": {"formula": "V2O5", "space_group": "P2_1/m", "lattice_lengths_A": [6.248, 3.549, 6.996], "face": "(001)", "cells_in_the_ending": 1, "outer_planes_before_relaxing": "O, VO at 1.5 Å, O₂ at 2.2 Å, V at 2.8 Å", "on_the_relaxed_bare_face": "each element's outermost atom lies at a depth of 0.0 Å for O and 1.5 Å for V", "hse06_gap_eV": 2.83, "r2scan_rvv10_gap_without_spin_orbit_coupling_eV": 1.75, "spin_orbit_coupling_included": false, "bare_ionisation_energy_eV": 9.77, "bare_electron_affinity_eV": 6.94}, "film": {"formula": "XeF2", "space_group": "I4/mmm", "lattice_lengths_A": [4.113, 4.113, 7.028], "face": "(211)", "cells_in_the_ending": 1, "outer_planes_before_relaxing": "F, Xe at 0.5 Å, F at 1.0 Å, F at 1.8 Å", "on_the_relaxed_bare_face": "each element's outermost atom lies at a depth of 0.0 Å for F and 0.5 Å for Xe", "note": "The lattice lengths are the unstrained crystal's, and the bare levels the strained film's.", "hse06_gap_eV": 3.88, "r2scan_rvv10_gap_without_spin_orbit_coupling_eV": 2.94, "spin_orbit_coupling_included": true, "bare_ionisation_energy_eV": 8.05, "bare_electron_affinity_eV": 4.17}, "fit": "2 cells of XeF₂(211) on 3 of V₂O₅(001), with [1-31] along [1-10], in 66.5 Å² and 192 atoms; the film is strained by +4.7% and −4.9% in the plane and +0.6% along its normal", "values": {"valence_offset_eV": 1.64, "conduction_offset_eV": 2.69, "work_of_separation_J_per_m2": 0.12, "shortest_distance_across_A": 2.64, "interface_dipole_eV": -0.08, "alignment": "staggered (type II), with the lower conduction edge in V₂O₅ and the higher valence edge in XeF₂"}, "standard_errors": {}, "definitions": {"valence_offset_eV": "The film's valence edge less the substrate's.", "conduction_offset_eV": "The film's conduction edge less the substrate's.", "work_of_separation_J_per_m2": "The energy to part the interface into two relaxed slabs, with the film still strained.", "shortest_distance_across_A": "The shortest distance between an atom of the substrate and one of the film.", "interface_dipole_eV": "How far joining raises the film's levels against the substrate's, from where a common vacuum level puts them."}, "search": ["the learned potential PET-MAD, with D3's dispersion, relaxed 32 placings, and has a work of separation of 0.19 J/m² for this one", "V₂O₅ ends, before relaxing and in one cell of its face, in O, VO at 1.5 Å, O₂ at 2.2 Å, V at 2.8 Å", "XeF₂ ends, before relaxing and in one cell of its face, in F, Xe at 0.5 Å, F at 1.0 Å, F at 1.8 Å"], "other_endings": [], "bonding": "shortest distance across 2.64 Å (F–O, the film's atom first); contacts within 1.17 times their covalent radii and 0.7 Å of both atoms' shortest: none", "structure": {"cell_A": [[3.549, 6.248, 0.0], [-7.098, 6.248, 0.0], [0.0, 0.0, 56.0]], "symbols": "O O V O O V O O V O O V O O O O V O O V O O V O O V O O O O V O O V O O V O O V O O O O V O O V O O V O O V O O O O V O O V O O V O O V O O O O V O O V O O V O O V O O O O V O O V O O V O O V O O O O V O O V O O V O O V O O O O V O O V O O V O O V O O F Xe F F Xe F F Xe F F Xe F F Xe F F Xe F F Xe F F Xe F F Xe F F Xe F F Xe F F Xe F F Xe F F Xe F F Xe F F Xe F F Xe F F Xe F F Xe F F Xe F F Xe F F Xe F", "substrate_atoms": 126, "positions_from_the_learned_potential_A": [[-0.88, 8.13, 7.08], [-4.44, 5.88, 8.46], [-0.89, 7.73, 8.58], [-2.66, 7.76, 9.19], [-0.89, 9.63, 9.32], [-4.44, 4.91, 9.88], [-2.66, 11.46, 10.34], [-0.89, 7.07, 10.82], [-2.67, 7.38, 11.27], [-2.66, 8.91, 11.8], [-4.44, 4.53, 11.97], [-2.66, 10.82, 12.57], [-2.66, 6.4, 12.7], [-0.89, 8.2, 14.07], [-2.66, 10.4, 14.08], [-4.44, 5.95, 15.45], [-0.89, 7.8, 15.59], [-2.66, 7.81, 16.19], [-0.89, 9.67, 16.35], [-4.44, 4.97, 16.88], [-2.66, 11.54, 17.35], [-0.89, 7.1, 17.79], [-2.66, 7.41, 18.27], [-2.66, 8.96, 18.8], [-4.44, 4.58, 18.95], [-2.66, 10.83, 19.55], [-2.66, 6.44, 19.7], [-0.89, 8.24, 21.07], [-2.66, 10.43, 21.08], [-4.44, 6.02, 22.46], [-0.9, 7.85, 22.58], [-2.67, 7.88, 23.19], [-0.89, 9.75, 23.34], [-4.44, 5.03, 23.87], [-2.66, 11.59, 24.33], [-0.89, 7.2, 24.81], [-2.67, 7.49, 25.28], [-2.66, 9.02, 25.84], [-4.44, 4.65, 25.94], [-2.65, 10.94, 26.56], [-2.67, 6.5, 26.71], [-2.63, 10.52, 28.07], [-4.43, 8.13, 7.08], [2.66, 5.88, 8.46], [-4.43, 7.73, 8.58], [-6.21, 7.76, 9.19], [-4.44, 9.63, 9.32], [2.66, 4.91, 9.88], [0.88, 5.21, 10.34], [-4.44, 7.07, 10.82], [-6.21, 7.38, 11.27], [0.89, 2.66, 11.8], [-4.44, 10.78, 11.97], [0.88, 4.57, 12.57], [-6.21, 6.4, 12.7], [-4.44, 8.2, 14.07], [0.89, 4.15, 14.08], [2.66, 5.95, 15.45], [-4.44, 7.8, 15.59], [-6.21, 7.81, 16.19], [-4.44, 9.67, 16.35], [2.66, 4.97, 16.88], [0.89, 5.29, 17.35], [-4.44, 7.1, 17.79], [-6.21, 7.41, 18.27], [0.89, 2.71, 18.8], [-4.44, 10.83, 18.95], [0.89, 4.58, 19.55], [-6.21, 6.44, 19.7], [-4.44, 8.24, 21.07], [0.89, 4.18, 21.08], [2.67, 6.01, 22.45], [-4.44, 7.85, 22.58], [0.89, 1.64, 23.19], [-4.44, 9.75, 23.35], [2.67, 5.03, 23.87], [0.89, 5.36, 24.33], [-4.44, 7.21, 24.83], [-6.21, 7.52, 25.28], [0.88, 2.78, 25.85], [-4.43, 10.91, 25.96], [0.9, 4.74, 26.56], [-6.22, 6.53, 26.7], [0.9, 4.39, 28.08], [-0.88, 1.88, 7.08], [-0.89, 5.88, 8.46], [-0.89, 1.48, 8.58], [0.89, 7.76, 9.19], [-0.89, 3.38, 9.32], [-0.89, 4.91, 9.88], [-2.66, 5.21, 10.34], [-0.89, 0.82, 10.82], [0.88, 7.38, 11.27], [-2.66, 2.66, 11.8], [-0.89, 4.53, 11.97], [-2.66, 4.57, 12.57], [0.89, 6.4, 12.7], [-0.89, 1.95, 14.07], [-2.66, 4.15, 14.08], [-0.89, 5.95, 15.45], [-0.89, 1.55, 15.59], [0.89, 7.81, 16.19], [-0.89, 3.43, 16.35], [-0.89, 4.97, 16.88], [-2.66, 5.29, 17.35], [-0.89, 0.85, 17.79], [0.89, 7.41, 18.27], [-2.66, 2.71, 18.8], [-0.89, 4.58, 18.95], [-2.66, 4.58, 19.55], [0.89, 6.44, 19.7], [-0.89, 1.99, 21.07], [-2.66, 4.18, 21.08], [-0.89, 6.01, 22.45], [-0.88, 1.6, 22.58], [0.89, 7.87, 23.17], [-0.88, 3.5, 23.35], [-0.89, 5.03, 23.87], [-2.66, 5.34, 24.33], [-0.88, 0.96, 24.8], [0.89, 7.51, 25.22], [-2.66, 2.8, 25.73], [-0.87, 4.67, 25.94], [-2.65, 4.66, 26.52], [0.91, 6.57, 26.68], [-2.65, 4.13, 27.99], [-1.26, 5.36, 48.92], [0.67, 5.16, 48.35], [-0.94, 8.06, 47.83], [-1.69, 1.59, 47.11], [-3.31, 4.54, 46.52], [-1.36, 4.38, 45.97], [-2.2, 7.31, 45.22], [-0.25, 7.15, 44.67], [1.7, 6.99, 44.14], [-2.67, 3.68, 43.35], [-0.73, 3.47, 42.83], [-2.34, 6.38, 42.31], [0.42, 6.22, 41.56], [-1.18, 9.14, 41.04], [-2.79, 2.67, 40.52], [-3.58, 5.64, 39.77], [-1.64, 5.43, 39.25], [0.3, 5.21, 38.73], [-0.49, 8.18, 37.98], [1.46, 7.97, 37.46], [-3.7, 4.63, 36.94], [-0.95, 4.47, 36.19], [-2.55, 7.38, 35.67], [-0.61, 7.17, 35.15], [-1.44, 10.12, 34.33], [-3.04, 3.69, 33.79], [-1.1, 3.51, 33.26], [-1.9, 6.46, 32.6], [0.03, 6.26, 32.01], [-1.59, 9.3, 31.38], [-2.37, 2.67, 30.63], [-0.44, 2.39, 30.07], [-2.01, 5.97, 29.73], [-4.81, 8.48, 48.92], [-2.88, 8.28, 48.35], [2.61, 4.94, 47.83], [-5.24, 4.72, 47.11], [0.24, 1.42, 46.52], [-4.91, 7.5, 45.97], [1.35, 4.19, 45.22], [-3.8, 10.28, 44.67], [-1.85, 10.11, 44.14], [-6.22, 6.81, 43.35], [-4.28, 6.6, 42.83], [1.21, 3.26, 42.31], [-3.13, 9.35, 41.56], [2.36, 6.01, 41.04], [-6.34, 5.8, 40.52], [-0.04, 2.51, 39.77], [-5.19, 8.55, 39.25], [-3.25, 8.34, 38.73], [-4.04, 11.3, 37.98], [-2.09, 11.09, 37.46], [-0.15, 1.5, 36.94], [-4.49, 7.59, 36.19], [1.0, 4.26, 35.67], [-4.16, 10.29, 35.15], [2.12, 6.99, 34.37], [-6.58, 6.84, 33.84], [-4.63, 6.69, 33.32], [1.62, 3.32, 32.46], [-3.53, 9.45, 31.91], [1.95, 6.06, 31.41], [-5.93, 5.84, 30.71], [-3.96, 5.86, 30.22], [-5.62, 8.41, 29.5]], "relaxed_positions_A": [[-0.88, 8.13, 7.08], [-4.44, 5.88, 8.46], [-0.89, 7.73, 8.58], [-2.66, 7.76, 9.19], [-0.89, 9.63, 9.32], [-4.44, 4.91, 9.88], [-2.66, 11.46, 10.34], [-0.89, 7.07, 10.82], [-2.67, 7.38, 11.27], [-2.66, 8.91, 11.8], [-4.44, 4.53, 11.97], [-2.66, 10.82, 12.57], [-2.66, 6.4, 12.7], [-0.89, 8.2, 14.07], [-2.66, 10.4, 14.08], [-4.44, 5.95, 15.45], [-0.89, 7.8, 15.59], [-2.66, 7.81, 16.19], [-0.89, 9.67, 16.35], [-4.44, 4.97, 16.88], [-2.66, 11.54, 17.35], [-0.89, 7.1, 17.79], [-2.66, 7.41, 18.27], [-2.66, 8.96, 18.8], [-4.44, 4.58, 18.95], [-2.66, 10.83, 19.55], [-2.66, 6.44, 19.7], [-0.89, 8.24, 21.07], [-2.66, 10.43, 21.08], [-4.43, 6.01, 22.45], [-0.89, 7.85, 22.58], [-2.66, 7.87, 23.18], [-0.88, 9.74, 23.33], [-4.44, 5.03, 23.87], [-2.66, 11.59, 24.34], [-0.89, 7.17, 24.79], [-2.66, 7.46, 25.28], [-2.66, 9.0, 25.83], [-4.44, 4.64, 25.94], [-2.65, 10.9, 26.56], [-2.67, 6.49, 26.7], [-2.64, 10.49, 28.07], [-4.43, 8.13, 7.08], [2.66, 5.88, 8.46], [-4.43, 7.73, 8.58], [-6.21, 7.76, 9.19], [-4.44, 9.63, 9.32], [2.66, 4.91, 9.88], [0.88, 5.21, 10.34], [-4.44, 7.07, 10.82], [-6.21, 7.38, 11.27], [0.89, 2.66, 11.8], [-4.44, 10.78, 11.97], [0.88, 4.57, 12.57], [-6.21, 6.4, 12.7], [-4.44, 8.2, 14.07], [0.89, 4.15, 14.08], [2.66, 5.95, 15.45], [-4.44, 7.8, 15.59], [-6.21, 7.81, 16.19], [-4.44, 9.67, 16.35], [2.66, 4.97, 16.88], [0.89, 5.29, 17.35], [-4.44, 7.1, 17.79], [-6.21, 7.41, 18.27], [0.89, 2.71, 18.8], [-4.44, 10.83, 18.95], [0.89, 4.58, 19.55], [-6.21, 6.44, 19.7], [-4.44, 8.24, 21.07], [0.89, 4.18, 21.08], [2.68, 6.0, 22.44], [-4.43, 7.85, 22.58], [0.89, 1.63, 23.19], [-4.43, 9.74, 23.34], [2.67, 5.03, 23.87], [0.9, 5.35, 24.33], [-4.43, 7.18, 24.8], [-6.2, 7.49, 25.28], [0.89, 2.76, 25.84], [-4.43, 10.89, 25.95], [0.9, 4.69, 26.55], [-6.21, 6.51, 26.7], [0.9, 4.35, 28.07], [-0.88, 1.88, 7.08], [-0.89, 5.88, 8.46], [-0.89, 1.48, 8.58], [0.89, 7.76, 9.19], [-0.89, 3.38, 9.32], [-0.89, 4.91, 9.88], [-2.66, 5.21, 10.34], [-0.89, 0.82, 10.82], [0.88, 7.38, 11.27], [-2.66, 2.66, 11.8], [-0.89, 4.53, 11.97], [-2.66, 4.57, 12.57], [0.89, 6.4, 12.7], [-0.89, 1.95, 14.07], [-2.66, 4.15, 14.08], [-0.89, 5.95, 15.45], [-0.89, 1.55, 15.59], [0.89, 7.81, 16.19], [-0.89, 3.43, 16.35], [-0.89, 4.97, 16.88], [-2.66, 5.29, 17.35], [-0.89, 0.85, 17.79], [0.89, 7.41, 18.27], [-2.66, 2.71, 18.8], [-0.89, 4.58, 18.95], [-2.66, 4.58, 19.55], [0.89, 6.44, 19.7], [-0.89, 1.99, 21.07], [-2.66, 4.18, 21.08], [-0.89, 6.0, 22.44], [-0.88, 1.6, 22.58], [0.89, 7.86, 23.17], [-0.88, 3.49, 23.34], [-0.88, 5.03, 23.87], [-2.66, 5.34, 24.34], [-0.88, 0.93, 24.79], [0.89, 7.48, 25.23], [-2.65, 2.78, 25.74], [-0.87, 4.65, 25.94], [-2.65, 4.63, 26.52], [0.9, 6.54, 26.67], [-2.65, 4.12, 28.0], [-1.31, 5.33, 48.9], [0.63, 5.13, 48.33], [-0.98, 8.04, 47.8], [-1.73, 1.57, 47.09], [-3.35, 4.52, 46.5], [-1.4, 4.35, 45.95], [-2.24, 7.29, 45.2], [-0.29, 7.13, 44.65], [1.66, 6.96, 44.12], [-2.71, 3.66, 43.33], [-0.77, 3.45, 42.8], [-2.38, 6.35, 42.29], [0.38, 6.2, 41.54], [-1.22, 9.11, 41.01], [-2.83, 2.65, 40.5], [-3.62, 5.61, 39.74], [-1.68, 5.4, 39.22], [0.26, 5.18, 38.71], [-0.53, 8.15, 37.95], [1.41, 7.94, 37.43], [-3.74, 4.6, 36.91], [-0.99, 4.44, 36.16], [-2.59, 7.36, 35.64], [-0.65, 7.14, 35.12], [-1.44, 10.1, 34.32], [-3.05, 3.67, 33.79], [-1.12, 3.49, 33.27], [-1.89, 6.46, 32.59], [0.04, 6.26, 32.04], [-1.59, 9.32, 31.41], [-2.37, 2.7, 30.69], [-0.47, 2.4, 30.12], [-2.0, 5.98, 29.76], [-4.85, 8.45, 48.9], [-2.92, 8.25, 48.33], [2.57, 4.91, 47.8], [-5.28, 4.69, 47.09], [0.2, 1.39, 46.5], [-4.95, 7.47, 45.95], [1.31, 4.16, 45.2], [-3.84, 10.25, 44.65], [-1.89, 10.08, 44.12], [-6.26, 6.78, 43.33], [-4.32, 6.57, 42.8], [1.17, 3.23, 42.29], [-3.17, 9.32, 41.54], [2.32, 5.99, 41.01], [-6.38, 5.77, 40.5], [-0.08, 2.49, 39.74], [-5.23, 8.53, 39.22], [-3.29, 8.31, 38.71], [-4.08, 11.27, 37.95], [-2.13, 11.07, 37.43], [-0.19, 1.48, 36.91], [-4.53, 7.57, 36.16], [0.96, 4.23, 35.64], [-4.2, 10.26, 35.12], [2.13, 6.97, 34.36], [-6.58, 6.82, 33.83], [-4.65, 6.67, 33.3], [1.63, 3.29, 32.45], [-3.52, 9.45, 31.94], [1.96, 6.07, 31.48], [-5.9, 5.83, 30.72], [-3.95, 5.87, 30.25], [-5.66, 8.37, 29.53]], "largest_force_eV_per_A": 0.044}, "notes_on_the_results": {"warnings": ["XeF₂ relaxed to a volume 9% under that of the measured structure from which it started."]}, "run_times": ["structure search with the learned potential PET-MAD and D3 (192 atoms): 995 s on 16 vCPUs (AMD EPYC).", "r²SCAN+rVV10 potentials and edges of a bulk crystal in our DFT code, 2 runs (3 to 14 atoms): 5 to 6 s each on 16 vCPUs (AMD EPYC).", "HSE06 band edges of a bulk crystal in our DFT code, 2 runs (3 to 14 atoms): 7 to 11 s each on 16 vCPUs (AMD EPYC).", "r²SCAN+rVV10 relaxation of a slab in our DFT code, 3 runs (66 to 192 atoms): 101 to 457 s each on 16 vCPUs (Intel Xeon).", "r²SCAN+rVV10 single point of a slab in our DFT code, 3 runs (66 to 192 atoms): 23 to 233 s each on 16 vCPUs (Intel Xeon)."]}